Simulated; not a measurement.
{"formula": "Na2CaZrSe4", "space_group": "P2/m", "property": "Bader charges", "method": {"name": "r²SCAN+rVV10, with Bader's analysis of the density", "program": "our DFT code", "known_error": "In our tests on over 100 crystals, our DFT code's and VASP's mean charges of an element differed by 0.01 e in the median, and by about 0.3 e at most, in perchlorates, where our DFT code's match a calculation with all the electrons."}, "notes": ["A Bader charge is not an oxidation state: in a salt it's usually smaller, and in an alloy it also counts how the atoms share the space.", "Our own script averages the atoms' charges, and gives any maximum of the density on a bond between two like atoms of a non-metal or metalloid to those atoms."], "caution": "The crystal's structure or ground state is in some doubt; see the notes after the results.", "structure": {"cell": {"a": 7.055, "b": 4.015, "c": 7.195, "beta": 108.29}, "sites": [["Na", "1a", 0, 0, 0], ["Na", "1e", 0.5, 0.5, 0], ["Ca", "1f", 0, 0.5, 0.5], ["Zr", "1g", 0.5, 0, 0.5], ["Se", "2m", 0.2654, 0, 0.7299], ["Se", "2n", 0.2749, 0.5, 0.2745]], "relaxed_in": "r²SCAN+rVV10", "starting_structure": "a calculated one from the Alexandria database"}, "values": {"mean_charges_e": {"Na": 0.86, "Ca": 1.47, "Zr": 2.09, "Se": -1.32}, "mean_basin_volumes_Å3": {"Na": 9.5, "Ca": 13.2, "Zr": 13.8, "Se": 36.9}}, "ground_state": {"method": "r²SCAN+rVV10", "program": "our DFT code", "energy_above_hull_meV_per_atom": 26, "magnetic_order": "none"}, "notes_on_the_results": {"notes": ["The remaining notes are on the crystal's structure and ground state.", "At its size, the gap in r²SCAN+rVV10 is typically 20 to 40% too narrow, by our tests, and can be under half the real one."]}, "run_times": {"this_property": ["Our DFT code, r²SCAN+rVV10 single point with Bader charges (8 atoms, 210 k-points): 41 s on 4 vCPUs (Intel Xeon)."]}}